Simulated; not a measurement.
{"property": "core-level binding energies and their shifts (XPS)", "surface": "bare C54-TiSi₂(001)", "species": "WCl5 (tungsten pentachloride), after a reaction on the surface. It is split into Cl4W (bonded to the surface's Si and Ti) and Cl (bonded to the surface's Ti). Within the adsorbate 1 W–Cl bond opened.", "structure_from": "r²SCAN+rVV10 in our DFT code relaxed it, after a search with a learned potential. That search was for the whole adsorbate and met this product on the way, so other products may lie lower, and the barrier to it wasn't calculated. In that functional it lies at -7.42 eV from the clean slab and the free adsorbate.", "series": ["Core levels of the products of the adsorption of compounds of W on bare C54-TiSi₂(001), changing the ligands", "Core levels of the products of the adsorption of the compounds MCl5 on bare C54-TiSi₂(001), changing the central atom M", "Core levels of the products of the adsorption of WCl5 on bare silicides and aluminides, changing the compound"], "slab": "The slab was cut from the bulk crystal, with 4 atomic layers. The lowest 2 are held at the bulk's places. Here its cell has 32 Ti, 64 Si, W and 5 Cl in all, on 1.57 nm², which makes 0.64 of the added species per nm². This four-layer slab takes a slight (2×1) distortion, which is calculated and not a measured one. The clean face is metastable, as a rearranged form of a slab of 96 atoms lies about 1.1 eV lower in r²SCAN+rVV10.", "definition": "A binding energy is the energy that takes one electron out of that atom's core shell, with the other electrons relaxed and the nuclei held, as in the main line of an X-ray photoelectron spectrum (XPS). It counts from the Fermi level. For a shift from a gas, the clean face's work function is added. A shift is this line less the other, so that a positive one is a higher binding energy. Its initial-state part is the change in the depth of the shell's Kohn–Sham level without a hole, and its final-state part is the rest, which is negative where the hole is better screened. Satellites, multiplets and vibrations are left out.", "method": "Plane-wave PAW DFT in VASP 6.6.1, in r²SCAN, RPBE and PBEsol, all on that one structure, with a cutoff of 450 eV, real-space projectors, Gaussian smearing of 0.15 eV, a Γ-centred 3×3 mesh, and the Coulomb kernel cut off across the vacuum. The PAW files are Ti_sv, Si_GW, W_sv_GW and Cl_GW. Each energy is the difference of two self-consistent total energies, with and without the hole (ΔSCF). The hole is spherical and has no spin, and the rest of the core is frozen. The runs are spin-polarised, with a free moment. The electron goes to the Fermi level. Our own classical correction, for a charge and its mirror image with the calculated dipole, takes out the repulsion of the hole's periodic images. Where a run lost the species' moment, it was started again with a moment held at first and then freed, and the lower state is used, unless that start failed or strongly magnetised the slab. Charges are Bader's, from critic2, and count the hole's own. They're only a rough guide to a shift, since a hole makes its atom's basin swell, and the border between two atoms of one element moves easily. So a species' gain of Bader electrons overstates what the hole draws from the slab, most of all where its atom is bonded to the surface. A bond here is a distance within about 0.4 Å of the sum of two covalent radii.", "scale": "The calculation gives only differences, so each functional is made to match one measured line of each element, which no shift depends on: W 4f7/2 at 31.4 eV from the Fermi level in tungsten (as given by the X-Ray Data Booklet); Cl 2p3/2 at 207.39 eV in HCl gas (as given by Beach, 1985); Ti 2p3/2 at 453.8 eV from the Fermi level in titanium (as given by the X-Ray Data Booklet); Si 2p3/2 at 107.1 eV in SiH4 gas (our estimate from the 107.3 eV that Ozaki et al., 2016 give for Si 2p, which we take for the doublet's centre).", "known_errors": "Our lab check was on faces of metals, clean and with atoms or small molecules. r²SCAN missed 19 measured shifts of the substrate's own top atoms by 0.07 eV on average, or 20% of their mean size (RPBE by 0.06 eV and PBEsol by 0.06 eV), and by 0.1 at most, and had the right sign in 15 of the 15 of 0.2 eV or more. It missed 34 binding energies by 0.20 eV on average, or 0.05% (RPBE by 0.26 eV and PBEsol by 0.27 eV), and by 0.7 at most. In a change of those from one species or surface to another it missed by 0.29 eV, or 23% of the changes' mean size. That met our own marks. It had no case like this one, with such a species on this sort of substrate, so these values' errors may be larger. A transition metal's own line in a compound is less sure: r²SCAN missed 6 measured shifts of Ti, Cr, Fe and Co between gases by 0.45 eV on average, or 18% (HSE06 by 0.30 eV). The scale of W and Ti is set in a metallic crystal, and carries over to other materials less well. On such scales r²SCAN's binding energies of gases were off from measurements by -0.1 to +0.1 eV for Sn, -1.2 to -0.3 eV for Ti, -1.1 to -0.3 eV for Cr, +0.3 to +0.4 eV for Fe and +0.2 to +0.9 eV for Co (at most 0.3%), and no other element was tested. A distance between such a line and another element's has that error too, and shifts between like compounds should be surer. On the molecules by which we chose the PAW files, r²SCAN's shifts differed on average from those of all-electron PySCF, whose whole core relaxes, by 0.07 eV for W (1%; 4 molecules; 0.03 eV in the final-state part alone), 0.09 eV for Cl (3%; 7 molecules; 0.03 eV in the final-state part alone), 0.09 eV for Ti (3%; 3 molecules; 0.10 eV in the final-state part alone) and 0.18 eV for Si (7%; 6 molecules; 0.11 eV in the final-state part alone). In tests on Al, Cu or Ru, a line moved by 0.02 eV on average and 0.07 at most with the holes twice as far apart, at the same coverage (6 holes, in PBEsol); by 0.01 eV on average and 0.02 at most with a finer k-mesh (6 holes, in PBEsol); by 0.04 eV on average and 0.14 at most with a cutoff of 600 eV and exact projectors (6 holes, in r²SCAN). At the top of a tall species the holes' distance moved one by 0.11 eV. No thicker slab of a metal was tested. No shift of a surface species from a free molecule was checked against measurements, and such a one also has the error of the face's vacuum level. The lines are for this coverage, and include the field of the species in the other cells. In three PBEsol tests outside metals, a quarter of the coverage moved a line by 0.14 to 0.37 eV, or 14 to 27% of the species' change to the vacuum level. A line also depends on its structure: bonds 0.02 Å shorter moved one molecule's Hf 4f by 0.22 eV.", "substrate": {"about": "Its own lines are of a hole in a supercell of 108 atoms of the bulk crystal, at the slab's calculated lattice. The scales' crystals have lattices of their own, so even a pure metal's line can differ a little from the one that sets its scale.", "binding_energy_eV": {"Ti 2p3/2": {"r²SCAN": 453.35, "RPBE": 453.39, "PBEsol": 453.36}, "Si 2p3/2": {"r²SCAN": 98.97, "RPBE": 99.08, "PBEsol": 99.16}}, "clean_face's_work_function_eV": {"r²SCAN": 3.76, "RPBE": 3.66, "PBEsol": 3.84}, "work_function_with_the_species_in_r²SCAN_eV": 4.45}, "lines": [{"line": "W 4f7/2", "atom": "W1", "which_is": "W in Cl4W, bonded to 4 Cl, and to 2 Si and 2 Ti of the surface", "atoms_like_it_with_itself": 1, "bond_lengths_ang": {"Cl": [2.4, 2.41, 2.5, 2.5], "surface Si": [2.45, 2.46], "surface Ti": [3.05, 3.05]}, "height_over_the_clean_face's_outermost_heavy_atom_ang": 1.9, "doubt": "The atom has a moment, so its measured line is split by the hole's spin, and this is only about the mean of those parts.", "binding_energy_eV": {"r²SCAN": 31.69, "RPBE": 31.64, "PBEsol": 31.62}, "shifts": [{"from": "free WF6's W bonded to 6 F", "eV": {"r²SCAN": -10.42, "RPBE": -9.88, "PBEsol": -9.72}, "initial-state_part_in_r²SCAN_eV": -6.05}], "in_r²SCAN": {"bader_charge_without_and_with_the_hole_e": [0.85, 0.34], "species'_gain_of_bader_electrons_with_the_hole": 1.36, "moment_without_and_with_the_hole_muB": [0.74, 0.01], "correction_for_the_hole's_images_already_included_eV": 0.0}}, {"line": "Cl 2p3/2", "atom": "Cl2", "which_is": "Cl, bonded to Ti of the surface", "atoms_like_it_with_itself": 1, "bond_lengths_ang": {"surface Ti": [2.26]}, "height_over_the_clean_face's_outermost_heavy_atom_ang": 2.4, "binding_energy_eV": {"r²SCAN": 198.05, "RPBE": 198.09, "PBEsol": 198.13}, "shifts": [{"from": "free HCl's Cl bonded to H", "eV": {"r²SCAN": -5.57, "RPBE": -5.64, "PBEsol": -5.41}, "initial-state_part_in_r²SCAN_eV": -1.61}], "in_r²SCAN": {"bader_charge_without_and_with_the_hole_e": [-0.63, -0.01], "species'_gain_of_bader_electrons_with_the_hole": 0.45, "correction_for_the_hole's_images_already_included_eV": -0.02}}, {"line": "Cl 2p3/2", "atom": "Cl3", "which_is": "Cl in Cl4W, bonded to W, and to Ti of the surface", "atoms_like_it_with_itself": 4, "bond_lengths_ang": {"W": [2.5], "surface Ti": [2.87]}, "height_over_the_clean_face's_outermost_heavy_atom_ang": 2.4, "binding_energy_eV": {"r²SCAN": 198.9, "RPBE": 198.91, "PBEsol": 198.97}, "shifts": [{"from": "free HCl's Cl bonded to H", "eV": {"r²SCAN": -4.73, "RPBE": -4.82, "PBEsol": -4.57}, "initial-state_part_in_r²SCAN_eV": -0.67}], "in_r²SCAN": {"bader_charge_without_and_with_the_hole_e": [-0.64, -0.05], "species'_gain_of_bader_electrons_with_the_hole": 0.61, "range_of_the_like_atoms'_initial-state_shifts_from_this_one_eV": [-0.01, 0.32], "correction_for_the_hole's_images_already_included_eV": -0.01}}, {"line": "Ti 2p3/2", "atom": "Ti4", "which_is": "surface Ti bonded to 8 Si, and to Cl and W of the species", "atoms_like_it_with_itself": 2, "bond_lengths_ang": {"Si": "2.58 to 2.86", "species Cl": [2.42], "species W": [3.05]}, "height_over_the_clean_face's_outermost_heavy_atom_ang": 0.0, "binding_energy_eV": {"RPBE": 454.02, "PBEsol": 454.0}, "shifts": [{"from": "the substrate's own line", "eV": {"RPBE": 0.63, "PBEsol": 0.64}, "initial-state_part_in_r²SCAN_eV": 0.98}], "in_r²SCAN": {"bader_charge_without_and_with_the_hole_e": [1.33, 0.95], "correction_for_the_hole's_images_already_included_eV": 0.0}}, {"line": "Si 2p3/2", "atom": "Si5", "which_is": "surface Si bonded to 2 Si and 4 Ti, and to W of the species", "atoms_like_it_with_itself": 1, "bond_lengths_ang": {"Si": [2.42, 2.61], "Ti": [2.52, 2.61, 2.73, 2.86], "species W": [2.45]}, "height_over_the_clean_face's_outermost_heavy_atom_ang": -0.1, "binding_energy_eV": {"r²SCAN": 99.25, "RPBE": 99.34, "PBEsol": 99.43}, "shifts": [{"from": "the substrate's own line", "eV": {"r²SCAN": 0.28, "RPBE": 0.27, "PBEsol": 0.27}, "initial-state_part_in_r²SCAN_eV": 0.24}], "in_r²SCAN": {"bader_charge_without_and_with_the_hole_e": [-0.25, -1.0], "correction_for_the_hole's_images_already_included_eV": 0.0}}, {"line": "Ti 2p3/2", "atom": "Ti6", "which_is": "surface Ti bonded to 8 Si, and to Cl of the species", "atoms_like_it_with_itself": 3, "bond_lengths_ang": {"Si": "2.60 to 2.86", "species Cl": [2.87]}, "height_over_the_clean_face's_outermost_heavy_atom_ang": 0.0, "binding_energy_eV": {"r²SCAN": null, "RPBE": null, "PBEsol": null}, "in_r²SCAN": {"range_of_the_like_atoms'_initial-state_shifts_from_this_one_eV": [0.0, 0.28]}}, {"line": "Si 2p3/2", "atom": "Si7", "which_is": "surface Si bonded to Si and 4 Ti, and to W of the species", "atoms_like_it_with_itself": 1, "bond_lengths_ang": {"Si": [2.42], "Ti": [2.53, 2.6, 2.72, 2.87], "species W": [2.46]}, "height_over_the_clean_face's_outermost_heavy_atom_ang": -0.1, "binding_energy_eV": {"r²SCAN": 99.26, "RPBE": 99.35, "PBEsol": 99.44}, "shifts": [{"from": "the substrate's own line", "eV": {"r²SCAN": 0.29, "RPBE": 0.28, "PBEsol": 0.28}, "initial-state_part_in_r²SCAN_eV": 0.26}], "in_r²SCAN": {"bader_charge_without_and_with_the_hole_e": [-0.26, -0.99], "correction_for_the_hole's_images_already_included_eV": 0.0}}], "agreement_of_the_functionals": {"shifts_whose_sign_they_agree_on": 6, "shifts_whose_sign_they_disagree_on": 0, "their_mean_span": "0.21 eV, or 6% of the shifts' mean size"}, "clean_face's_top_atoms'_binding_energies_in_r²SCAN_eV": ["Si bonded to 2 Si and 4 Ti, 0.1 Å deep: 99.04", "Ti bonded to 8 Si, 0.1 Å deep: 453.74", "Ti bonded to 10 Si, 2.2 Å deep: 453.35", "Ti bonded to 10 Si, 2.1 Å deep: 453.68", "Si bonded to 2 Si and 5 Ti, 2.2 Å deep: 99.11"], "structure": {"about": "In Å, with z along the outward normal. The atoms with lines are numbered, and the rest of the species and the slab's nearest atoms follow.", "cell_ang": [[12.547, 0.0, 0.0], [-1.763, 12.492, 0.0], [0.0, 0.0, 19.0]], "atoms": ["W1 0.00 0.00 0.00", "Cl2 -4.88 -3.84 0.45", "Cl3 2.36 -0.66 0.47", "Ti4 0.46 2.33 -1.91", "Si5 -1.34 0.12 -2.05", "Ti6 4.01 -0.76 -1.89", "Si7 1.37 -0.11 -2.04", "Cl -2.37 0.65 0.46", "Cl -0.56 -2.29 0.49", "Cl 0.54 2.29 0.51", "Ti -4.94 -3.87 -1.81", "Ti -0.45 -2.33 -1.92", "Si -0.88 -1.05 -4.11", "Si 0.91 1.06 -4.11", "Ti -1.78 1.57 -4.06", "Ti 1.80 -1.57 -4.06", "Si 3.58 0.52 -4.12", "Si 0.00 3.65 -4.09", "Si 3.26 1.73 -2.05", "Si 4.86 -3.21 -2.01", "Si -3.23 -1.68 -2.07", "Si 4.52 -2.06 -4.11", "Si -0.39 4.91 -1.98", "Si 5.85 1.23 -1.95", "Ti -3.99 0.77 -1.88", "Si 6.71 -1.20 -1.93", "Si 2.16 4.54 -2.02", "Si 2.29 -3.05 -2.05", "Si -2.31 3.04 -2.06", "Si -3.57 -0.50 -4.13", "Ti 2.72 3.13 -4.09", "Ti 6.29 0.00 -4.14"]}, "run_times": ["the ground state of a slab in VASP, in PBEsol and then RPBE and then r²SCAN (102 atoms): 4,128 s on 32 vCPUs (Intel Xeon).", "the ground state of a slab in VASP, in r²SCAN and then RPBE and then PBEsol (102 atoms): 2,173 s on 32 vCPUs (AMD EPYC).", "a core hole of a slab in VASP, in PBEsol and then RPBE and then r²SCAN, 7 runs (102 atoms): 4,122 to 7,386 s each on 32 vCPUs (Intel Xeon).", "a core hole of a slab in VASP, in r²SCAN and then RPBE and then PBEsol, 2 runs (102 atoms): 5,132 to 13,442 s each on 32 vCPUs (AMD EPYC)."]}